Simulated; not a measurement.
{"formula": "FePSe", "space_group": "P2_1/c", "property": "refractive index and optical absorption", "method": {"name": "r²SCAN by independent particles, moved to HSE06's gap, without excitons, local fields, phonons or spin–orbit coupling", "program": "dft", "known_error": "In our tests on 54 crystals with direct gaps over 1.2 eV, it missed the refractive index measured below the gap by 3% on average, while Abbe numbers were about a quarter too high, and absorption near the edge was often only half the measured."}, "notes": ["The onsets share the error of HSE06's gap. In our tests on eight compounds of Cr, Fe, Co or Ni without moments, HSE06's gap was always wider than the measured one, by 0.5 to 2.3 eV, about as much as it lay above plain r²SCAN's."], "caution": "Some of these results are doubtful; see the notes after them.", "values": {"refractive_index_at_long_wavelengths": 4.32, "electronic_permittivity": 18.7, "refractive_index_at_589_nm": 4.75, "refractive_index_at_589_nm_by_polarisation": {"along b": 4.46, "at 8° from c": 4.52, "nearly perpendicular to the bc plane": 5.23}, "birefringence_at_long_wavelengths": 0.132, "birefringence_at_589_nm": 0.774, "abbe_number": null, "onset_of_direct_absorption_at_1_per_μm_eV": 1.21, "onset_above_band_gap_eV": 0.26, "onset_of_direct_absorption_at_10_per_μm_eV": 1.4, "direct_absorption_at_589_nm_per_μm": 17, "efficiency_of_an_ideal_solar_cell_0.5_μm_thick_by_direct_absorption_percent": 23.7}, "structure": {"cell": {"a": 5.71, "b": 5.685, "c": 5.768, "beta": 112.29}, "sites": [["Fe", "4e", 0.2356, 0.0077, 0.2131], ["P", "4e", 0.3578, 0.133, 0.6201], ["Se", "4e", 0.1619, 0.6273, 0.3163]], "relaxed_in": "r²SCAN", "starting_structure": "a calculated one from the Materials Project"}, "ground_state": {"method": "r²SCAN", "program": "dft", "energy_above_hull_meV_per_atom": 121, "magnetic_order": "none"}, "notes_on_the_results": {"notes": ["Every transition is moved up by 0.53 eV, which makes the least direct gap 1.20 eV, as in HSE06. The band gap in HSE06 is 0.95 eV, and without phonons nothing is absorbed between the two.", "The transition across r²SCAN's least direct gap, at Γ, is weak: its Kane energy 2|p|²/m is 0.17 eV, as a mean over polarisations. The first transition at that point whose mean Kane energy is 1 eV or more lies 2.97 eV higher.", "Some polarisation reaches 1 per μm at 1.20 eV, and at 1.34 eV all of them do, a spread of 0.15 eV.", "Up to 8 eV, the mean ε₂, smoothed, has a peak of 23 at 4.3 eV.", "Light of 589 nm lies above the direct gap, so the index there is the real part of a complex one, which we haven't tested and which can change fast with the wavelength. The mean index doesn't rise from 656 nm to 486, where it is 4.76 and 4.74, so it has no Abbe number.", "Sunlight (AM1.5G) offers 51.1 mA/cm² above the band gap of 0.95 eV, of which a film 500 nm thick on a mirror, with no reflection at its front, absorbs 39.5. With only the radiative loss of a perfect absorber with that gap, a film's efficiency would be 23.7%.", "If this gap lies between the filled and the empty d levels of Fe, HSE06 may overstate it, since in pyrite it sets such levels over 1 eV farther apart than GW does (Zhang and Jiang, 2021, Front. Chem. 9, 747972). The onsets would then be too high, and the index too low.", "The remaining notes are on the crystal's structure and ground state.", "The crystal lies 121 meV per atom above another structure of this formula, one from OQMD in space group P2_1/c too but with its atoms arranged differently.", "In the search of magnetic orders, one start lost its moments as it relaxed, and ended about 121 meV per atom below the ground state that is given, in another structure. So the crystal has a lower form.", "In r²SCAN, a gap as narrow as this crystal's is often half the real one, or less."]}, "run_times": {"this_property": ["HSE06 single point with band energies (12 atoms, 96 k-points, bands at 3 k-points): 1.8 min on 16 vCPUs (AMD EPYC).", "HSE06 single point (12 atoms, 96 k-points): 48 s on 16 vCPUs (AMD EPYC).", "r²SCAN single point with independent-particle optics, 2 runs (12 atoms, 180 k-points): 16 s (1 k-point for the optics, 37 empty bands) and 16 min (58 empty bands) on 4 vCPUs (AMD EPYC).", "Together these used 1.8 vCPU-hours."]}}